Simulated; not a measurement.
{"formula": "RbLiHgS2", "space_group": "I-4m2", "property": "Bader charges", "method": {"name": "r²SCAN+rVV10, with Bader's analysis of the density", "program": "our DFT code", "known_error": "In our tests on over 100 crystals, our DFT code's and VASP's mean charges of an element differed by 0.01 e in the median, and by about 0.3 e at most, in perchlorates, where our DFT code's match a calculation with all the electrons."}, "notes": ["A Bader charge is not an oxidation state: in a salt it's usually smaller, and in an alloy it also counts how the atoms share the space.", "Our own script averages the atoms' charges, and gives any maximum of the density on a bond between two like atoms of a non-metal or metalloid to those atoms.", "The values leave out spin–orbit coupling.", "The remaining notes are on the crystal's structure and ground state.", "The gap in r²SCAN+rVV10 is typically 20 to 30% too narrow, by our tests."], "structure": {"cell": {"a": 4.17, "c": 13.675}, "sites": [["Rb", "2a", 0, 0, 0], ["Li", "2c", 0, 0.5, 0.25], ["Hg", "2d", 0, 0.5, 0.75], ["S", "4e", 0, 0, 0.359]], "relaxed_in": "r²SCAN+rVV10", "starting_structure": "a calculated one, made by putting other elements into a structure from the Materials Project or the Crystallography Open Database and relaxing it with the learned potential PET-OMat"}, "values": {"mean_charges_e": {"Rb": 0.83, "Li": 0.89, "Hg": 0.36, "S": -1.04}, "mean_basin_volumes_Å3": {"Rb": 27.6, "Li": 3.6, "Hg": 24.4, "S": 31.7}}, "ground_state": {"method": "r²SCAN+rVV10", "program": "our DFT code", "energy_above_hull_meV_per_atom": 0, "magnetic_order": "none"}, "run_times": {"this_property": ["Our DFT code, r²SCAN+rVV10 single point with Bader charges (5 atoms, 400 k-points): 14 s on 4 vCPUs (AMD EPYC)."]}}